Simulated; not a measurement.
{"formula": "Sc5RuAu4", "space_group": "P4/mmm", "property": "orbital make-up of the electronic states", "method": {"name": "r²SCAN, with Löwdin's projections of the states", "program": "our DFT code", "known_error": "In our tests on 61 crystals, our DFT code and VASP agreed within 0.05 eV on a centre and 1 point on a share nine times in ten, but another choice of orbitals often changes a share by 10 to 60% of itself, and typically moves a centre by 0.1 eV, or by 0.3 for an early metal's d and 0.7 for a metal's p."}, "notes": ["Our DFT code projects the states on free atoms' orbitals, made orthogonal by Löwdin's method, and our own script averages over energy, so counts and shares are approximate.", "A shell's centre is the mean energy of the middle 80% of its filled states, over all its element's atoms, and its marks are the means around their 10% and 90% points. Its count includes its share of the bonds, so a formally empty shell has one too.", "Energies are from the Fermi level, and states are counted down to −12 eV, or −17 for Sc 3d. A shell may have gaps between its marks, so its centre is a mean and needn't be a level. Weight in a distant band can pull a mark far out, and the centre too.", "Densities of states are of both spins, and are converged to about 5%, except beside narrow peaks and in dips. Those at the Fermi level are averaged over about 0.1 eV, so beside a steep edge they take in its tail.", "The rest of the states lies in shells that aren't named, such as most elements' outer s, or in no orbital, as between the atoms. Most metals' empty p shells aren't projected on, so their neighbours' counts and shares take in part of that weight.", "The d shell of Sc is wide enough to take in part of the neighbours' states, so its weight in the filled states and at the Fermi level can be too high.", "These states are calculated without spin–orbit coupling, which would split Au 5d."], "values": {"filled_shells": {"Sc 3d": {"electrons_per_atom": 1.9, "centre_eV": -2.36, "lower_mark_eV": -5.7, "upper_mark_eV": -0.3}, "Ru 4d": {"electrons_per_atom": 7.5, "centre_eV": -2.06, "lower_mark_eV": -3.2, "upper_mark_eV": -1.2}, "Au 5d": {"electrons_per_atom": 9.6, "centre_eV": -5.25, "lower_mark_eV": -6.0, "upper_mark_eV": -4.1}}, "states_at_the_fermi_level_per_eV_per_atom": 0.59, "mean_states_per_eV_per_atom_in_ranges_from_the_fermi_level": {"−1.5 to 0 eV": 0.58, "−0.3 to 0 eV": 0.61, "0 to 0.3 eV": 0.62, "0 to 1.5 eV": 0.92}, "shares_at_the_fermi_level_percent": {"Sc 3d": 55, "Au 5d": 7, "Ru 4d": 5, "the rest": 33}, "states_at_the_fermi_level_per_eV_per_atom_of_its_element": {"Sc 3d": 0.65, "Ru 4d": 0.31, "Au 5d": 0.098}}, "structure": {"cell": {"a": 3.318, "c": 17}, "sites": [["Sc", "1a", 0, 0, 0], ["Sc", "2g", 0, 0, 0.2051], ["Sc", "2g", 0, 0, 0.4108], ["Ru", "1d", 0.5, 0.5, 0.5], ["Au", "2h", 0.5, 0.5, 0.1012], ["Au", "2h", 0.5, 0.5, 0.3066]], "relaxed_in": "r²SCAN", "starting_structure": "a calculated one from the Alexandria database"}, "ground_state": {"method": "r²SCAN", "program": "our DFT code", "energy_above_hull_meV_per_atom": 9, "magnetic_order": "none"}, "notes_on_the_results": {"notes": ["Within 1.5 eV of the Fermi level the density of states, per eV and atom and averaged over about 0.1 eV, is highest (1.19) at +0.70 eV. Within 1.5 eV of the Fermi level it is lowest (0.44) at −0.60 eV."]}, "run_times": {"this_property": ["Our DFT code, r²SCAN single point with density of states (10 atoms, 363 k-points, 1,600-point k-mesh for the density of states): 18 s on 16 vCPUs (AMD EPYC)."]}}